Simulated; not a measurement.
{"formula": "Ag2Nb(S2)(P2S6)", "space_group": "Pnma", "property": "relaxed structure and ground state", "method": {"name": "optB88-vdW", "program": "VASP 6.6.1", "in_general": "The crystal is relaxed with density functional theory in VASP, a plane-wave PAW code, using optB88-vdW, a nonlocal van der Waals functional, with spin. DFT starts from a learned potential's guess (PET-MAD or PET-OMat) where that lies near the starting structure, and from the starting structure too where the guess goes far. A few collinear magnetic orders are tried wherever a moment survives, and the relaxation keeps the starting symmetry unless such an order lowers it. All this is at 0 K, for perfectly ordered crystals, without zero-point energy, spin–orbit coupling or a Hubbard U. VASP gives the energies, forces and stresses, and our own optimiser moves the atoms and the cell, with the stress corrected for the finite cutoff."}, "structure": {"cell": {"a": 12.236, "b": 26.851, "c": 6.815}, "sites": [["Ag", "8d", 0.0809, 0.0536, -0.0008], ["Ag", "8d", 0.1575, 0.0411, 0.5452], ["Nb", "8d", 0.1379, 0.6961, 0.9811], ["P", "8d", 0.112, 0.6072, 0.3217], ["P", "8d", 0.1644, 0.6077, 0.642], ["S", "4c", 0.0311, 0.25, 0.0442], ["S", "4c", 0.1928, 0.25, 0.5112], ["S", "4c", 0.2908, 0.25, 0.7545], ["S", "4c", 0.4345, 0.25, 0.2105], ["S", "8d", 0.0103, 0.6655, 0.2661], ["S", "8d", 0.0247, 0.6232, 0.7946], ["S", "8d", 0.0378, 0.5379, 0.2916], ["S", "8d", 0.2464, 0.5404, 0.6901], ["S", "8d", 0.2347, 0.1664, 0.1934], ["S", "8d", 0.2503, 0.6228, 0.1636]], "relaxed_in": "optB88-vdW", "starting_structure": "a measured one from the Crystallography Open Database", "before_relaxation": {"space_group": "Pnma", "cell": {"a": 12.219, "b": 26.372, "c": 6.752}, "sites": [["Ag", "8d", 0.0848, 0.0546, 0.0133], ["Ag", "8d", 0.1493, 0.0437, 0.5078], ["Nb", "8d", 0.1325, 0.6956, 0.9667], ["P", "8d", 0.1068, 0.6064, 0.3074], ["P", "8d", 0.1576, 0.6071, 0.6257], ["S", "4c", 0.0351, 0.25, 0.0604], ["S", "4c", 0.2002, 0.25, 0.4996], ["S", "4c", 0.2977, 0.25, 0.7404], ["S", "4c", 0.4388, 0.25, 0.1957], ["S", "8d", 0.005, 0.6645, 0.251], ["S", "8d", 0.0188, 0.6228, 0.7765], ["S", "8d", 0.0309, 0.5375, 0.2804], ["S", "8d", 0.2346, 0.5393, 0.6737], ["S", "8d", 0.2417, 0.1659, 0.1764], ["S", "8d", 0.2434, 0.6213, 0.1479]]}}, "values": {"volume_Å3_per_atom": 21.53, "density_g_per_cm3": 3.72, "formation_energy_eV_per_atom": -0.422, "band_gap_eV": 1.52, "least_direct_gap_eV": 1.58, "magnetic_order": "none"}, "measured": ["The calculation began from the structure of COD 1509676 (Wu and Bensch, Journal of Solid State Chemistry, 2008, doi:10.1016/j.jssc.2008.11.017)."], "notes_on_the_results": {"notes": ["Relaxed Ag₂Nb(S₂)(P₂S₆): space group Pnma, 104 atoms in the primitive cell, 21.53 Å³ per atom, 3.72 g/cm³", "Neighbours: Ag1 has 4 S (3 at 2.49 to 2.67 and 1 at 3.21 Å) and 1 Ag at 3.25 Å [AgS₄, with angles of 73 to 152°; 2 more S at 3.60 to 3.68 Å]. Ag2 has 5 S (4 at 2.60 to 2.69 and 1 at 3.10 Å) and 1 Ag at 3.25 Å. Nb has 8 S at 2.51 to 2.72 Å and 1 Nb at 2.89 Å. P1 and P2 have 3 S at 2.03 to 2.09 Å and 1 P at 2.28 Å. S1, S2, S3 and S4 have 1 S at 2.05 Å and 2 Nb at 2.51 to 2.53 Å. S5 and S9 have 1 P at 2.03 Å and 1 Nb at 2.62 to 2.63 Å (P–S–Nb 90 to 91°). S6 and S10 have 1 P at 2.04 to 2.05 Å, 1 Ag at 2.60 to 2.67 Å and 1 Nb at 2.70 to 2.72 Å. S7 has 1 P at 2.08 Å and 4 Ag (2 at 2.49 to 2.64 and 2 at 3.10 to 3.21 Å). S8 has 1 P at 2.09 Å and 3 Ag (1 at 2.51, 1 at 2.64 and 1 at 2.69 Å). The shortest Ag–P distance is 3.53 Å.", "DFT ends in this structure both from the starting structure and from a learned potential's guess.", "Formation energy: −0.422 eV per atom, from fcc Ag (space group Fm-3m), bcc Nb (space group Im-3m), black P (space group Cmce; measured enthalpies usually start from red P or else from white P, which lies higher) and orthorhombic S₈ (space group Fddd).", "Magnetism: no moments survive from a start with parallel spins.", "Band gap (optB88-vdW): 1.52 eV, indirect, from Γ to a point near k = (0.11, 0, 0.2). At their nearest, the two edges' k-points lie 0.20 Å⁻¹ apart. The least direct gap is 1.58 eV, at a point near k = (0.08, 0, 0.14). Here k is in the reciprocal axes of the conventional cell."]}, "run_times": {"this_calculation": ["The learned potential PET-MAD, first guess at the structure, which DFT may not use (104 atoms): 31 s on 4 vCPUs (AMD EPYC).", "VASP, optB88-vdW single point, 3 runs (104 atoms): from 38 min (4 k-points, spin-polarised, light settings) to 87 min (12 k-points) on 32 vCPUs, summing to 2.9 h.", "The learned potential PET-OMat, finite-difference Hessian to precondition DFT's relaxation, 2 runs (104 atoms): 22 to 32 s each on 4 vCPUs (AMD EPYC).", "VASP, optB88-vdW relaxation, 2 runs (104 atoms, 4 k-points): 2.4 h (7 steps) and 3.4 h (9 steps) on 32 vCPUs.", "VASP, optB88-vdW single point with band energies (104 atoms, 6 k-points, bands at 56 k-points): 3.5 h on 32 vCPUs (Intel Xeon).", "Together these used 390 vCPU-hours."]}}